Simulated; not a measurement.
{"formula": "Y2Ni4Zn5", "space_group": "Fmmm", "property": "optical response and colour of a metal", "method": {"name": "r²SCAN", "program": "dft", "known_error": "In our tests on 21 metals, its reflectance near 633 nm missed the measured one by 4 percentage points in the median, but by 19 to 28 in copper, TiN and AuAl₂, and in an earlier test by 38 in VN."}, "notes": ["The spectrum is that of independent particles, without local fields or spin–orbit coupling. The free electrons' damping isn't calculated, but taken as 0.1 eV. The transitions between bands are smeared by 0.1 eV, and their lifetimes, which would smooth peaks and dips, are left out.", "A reflectance is a flat surface's at normal incidence, and the colour is that of its mirror reflection in daylight. They and ε are means over polarisations. The film is free-standing and has that mean ε, and the sunlight is AM1.5G. The sphere is far smaller than the wavelength, and a value for a range is a mean over photon energy. The dip is the lowest clear local minimum from 390 to 750 nm, and its place is only rough.", "The lowest plasmon is taken as the first energy at which ε₁ rises through zero with an ε₂ under 2, or under 5 if that zero is sharp. The strongest peak of energy loss can lie far higher. Over 8 eV ε₁ often grazes zero, so the plasmon can be many eV wide, and another zero could have counted. Its energy hasn't been tested against measurement."], "values": {"unscreened_plasma_energy_of_free_electrons_eV": 3.42, "least_unscreened_plasma_energy_over_polarisations_eV": 2.71, "polarisation_of_plasmon_and_onset": "along c", "lowest_plasmon_eV": 12.64, "interband_onset_eV": null, "reflectance_percent": {"450 nm": 54, "550 nm": 50, "633 nm": 55, "650 nm": 56}, "permittivity_at_633_nm": {"ε1": -3.4, "ε2": 15}, "dip_in_reflectance": {"wavelength_nm": 520, "reflectance_percent": 50}, "interband_ε2": {"0.5 eV": 92, "0.75 eV": 44, "1 eV": 28, "1.25 eV": 28, "1.5 eV": 21, "2 eV": 15, "3 eV": 13, "5 eV": 5.3}, "plasmonic_quality_−ε1/ε2_at_633_nm": 0.23, "colour_CIELAB": {"L*": 77, "a*": 4, "b*": -2, "C*": 4}, "sunlight_absorbed_by_an_opaque_piece_percent": 39, "daylight_through_a_10_nm_film_percent": 30, "width_of_hyperbolic_range_eV": 0.0, "absorption_of_a_small_sphere_in_water_um2_per_um3": {"400 to 700 nm": 17, "700 to 1350 nm": 5.3}, "mean_interband_ε2_from_800_to_2500_nm": 37}, "structure": {"cell": {"a": 5.099, "b": 8.77, "c": 15.434}, "sites": [["Y", "8i", 0, 0, 0.3582], ["Ni", "16m", 0, 0.158, 0.1279], ["Zn", "4a", 0, 0, 0], ["Zn", "8e", 0.25, 0.25, 0], ["Zn", "8f", 0.25, 0.25, 0.25]], "relaxed_in": "r²SCAN", "starting_structure": "a calculated one from the Alexandria database"}, "ground_state": {"method": "r²SCAN", "program": "dft", "energy_above_hull_meV_per_atom": 66, "magnetic_order": "none"}, "notes_on_the_results": {"notes": ["The free electrons' plasma energy is 3.42 eV (2.7 along a, 3.2 along b and 4.2 along c). The plasmon is given for light polarised along c, where the crystal conducts best. With the transitions between bands, the lowest plasmon lies at 12.64 eV, where that polarisation's ε₁ rises through zero and ε₂, with the free electrons' part, is 0.93.", "For light polarised along c, the ε₂ of the transitions between bands is already over 1 at 0.3 eV, the lowest energy that is looked at, so no onset is given. A clear window, in which it stays under 1 just above the plasmon, is looked for only where the plasmon lies under 5 eV.", "At 633 nm, by axis, ε is −0.59 + 16i along a, −1.5 + 15i along b and −8.1 + 14i along c. Depending on the polarisation, it reflects 51% along a, 51% along b and 62% along c, a contrast of 11 points.", "The absorption of a small sphere of it in water has no strong, clear peak between 0.5 and 5 eV, but rises to 93 μm² per μm³ by 5 eV. The sphere's plasmon needs ε₁ near −3.5 and a small ε₂.", "From 1.99 eV to 3.11 eV, ε₁ is negative for one polarisation and positive for another, and that is the widest of several such stretches. But to count as hyperbolic it has to be larger in size than ε₂ in both, and no such range is 0.05 eV wide. Within that stretch it comes nearest at 2.36 eV, where ε is 5.6 + 18i along a, 0.36 + 12i along b and −5.3 + 14i along c."]}, "run_times": {"this_property": ["r²SCAN single point with independent-particle optics (11 atoms, 375 k-points, 161 bands, k·p interpolation between the k-points): 2.0 min on 4 vCPUs (AMD EPYC)."]}}